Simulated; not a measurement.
{"formula": "Ag2MnSnSe4", "space_group": "Pmn2_1", "property": "Mössbauer parameters", "of": {"nucleus": "119Sn"}, "method": {"name": "r²SCAN+rVV10", "program": "dft", "known_error": "In our tests its isomer shifts missed 27 measured ones by 0.12 mm/s on average, and its splittings were typically a quarter off, and too large for tin(II)."}, "notes": ["The parameters are for atoms at rest. Velocities are for the γ ray of 23.87 keV. The splitting has the sign of eQVzz, for the excited level's tabulated quadrupole moment Q of −132 mb (Stone, IAEA, INDC(NDS)-0833, 2021).", "The hyperfine field rests on the calculated magnetic order, leaves out its orbital and dipolar parts, and isn't given as a value. At Sb in Pd₂MnSb it was 15% too large (Phys. Rev. C 13, OSTI 7362589).", "The isomer shift is against CaSnO₃ or SnO₂, from the density at the nucleus by a straight line that is fitted to the measured shifts of 27 sites. How well it ranks similar crystals hasn't been tested.", "Spin–orbit coupling is left out, which can move the gradients at and beside Sn. In our tests it moved some heavy elements' by next to nothing, and Bi's in Bi₂Se₃ by over half.", "The gradients are those of the magnetic state, whose order, uneven filling of the orbitals or slight distortion can give a site a gradient or an asymmetry that the structure's symmetry forbids.", "The remaining notes are on the crystal's structure and ground state.", "Another structure of this formula, one from our own calculations in space group I-4, lies 7 meV per atom below the crystal.", "Without a U, the gap in r²SCAN+rVV10 of a compound with moments on an open d shell can be several times too narrow.", "r²SCAN+rVV10 can choose the wrong magnetic order, or give one to a crystal that really has none."], "structure": {"cell": {"a": 8.223, "b": 7.402, "c": 6.976}, "sites": [["Ag", "4b", 0.2549, 0.1804, 0], ["Mn", "2a", 0, 0.6579, 0.026], ["Sn", "2a", 0, 0.3339, 0.5194], ["Se", "2a", 0, 0.3417, 0.1538], ["Se", "2a", 0, 0.6492, 0.663], ["Se", "4b", 0.2477, 0.8409, 0.1276]], "relaxed_in": "r²SCAN+rVV10", "starting_structure": "a calculated one from the Materials Project"}, "values": {"sites": {"Sn": {"isomer_shift_mm_per_s": 1.68, "quadrupole_splitting_mm_per_s": -0.14, "Vzz_1e21_V_per_m2": 1.68, "asymmetry": 0.3, "Vzz_axis": "at 71° to its shortest bond (to Se)", "contact_hyperfine_field_T": null}}}, "ground_state": {"method": "r²SCAN+rVV10", "program": "dft", "energy_above_hull_meV_per_atom": 22, "magnetic_order": "antiferromagnetic"}, "notes_on_the_results": {"notes": ["At Sn the calculation gives a contact hyperfine field of zero.", "By Löwdin's projections, Sn's valence shell holds 1.28 s and 2.03 p electrons, of which the p orbital along the axis of Vzz holds 0.66 electrons, and the two across it 0.68 each on average. These counts move charge from anions to cations, so they compare only between sites with like neighbours, and to about 0.03 electron. In our tests an imbalance of under 0.2 electron followed the gradient poorly. In a few test crystals an s electron was worth about +3.6 mm/s of shift, and a p electron −0.4."]}, "run_times": {"this_property": ["r²SCAN+rVV10 single point with electric field gradients (32 atoms, 54 k-points, spin-polarised): 2.3 min on 16 vCPUs (AMD EPYC).", "r²SCAN+rVV10 single point (32 atoms, 54 k-points, spin-polarised): 3.3 min on 16 vCPUs (AMD EPYC).", "Together these used 89 vCPU-minutes."]}}